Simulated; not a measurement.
{"formula": "Sc2Au3Zn5", "space_group": "Cmc2_1", "property": "electric field gradients and quadrupole couplings", "method": {"name": "r²SCAN", "program": "dft", "known_error": "These runs use's own PAW data, which differ from the ground state's."}, "notes": ["The gradients are for atoms at rest. Vzz is the tensor's principal value of largest size. A coupling is the size of eQVzz/h, for the isotope's tabulated quadrupole moment Q (Stone, IAEA, INDC(NDS)-0833, 2021). A site's number counts its element's sites in the structure's order.", "Spin–orbit coupling is left out, which can move the gradients at and beside Au. In our tests it moved some heavy elements' by next to nothing, and Bi's in Bi₂Se₃ by over half."], "caution": "Some of these results are doubtful; see the notes after them.", "values": {"sites": {"Sc1": {"Vzz_1e21_V_per_m2": -1.54, "asymmetry": 0.82, "isotope": "45Sc", "quadrupole_coupling_size_MHz": 8.19, "highest_NQR_line_MHz": 1.63}, "Sc2": {"Vzz_1e21_V_per_m2": 3.58, "asymmetry": 0.13, "isotope": "45Sc", "quadrupole_coupling_size_MHz": 19.1, "highest_NQR_line_MHz": 4.08}, "Au1": {"Vzz_1e21_V_per_m2": 18.1, "asymmetry": 0.21, "Vzz_axis": "at 80° to its shortest bond (to Zn)", "isotope": "197Au", "quadrupole_coupling_size_MHz": 240, "highest_NQR_line_MHz": 121}, "Au2": {"Vzz_1e21_V_per_m2": 17.9, "asymmetry": 0.59, "Vzz_axis": "at 80° to its shortest bond (to Zn)", "isotope": "197Au", "quadrupole_coupling_size_MHz": 237, "highest_NQR_line_MHz": 125}, "Au3": {"Vzz_1e21_V_per_m2": 17.7, "asymmetry": 0.65, "Vzz_axis": "at 38° to its shortest bond (to Zn)", "isotope": "197Au", "quadrupole_coupling_size_MHz": 234, "highest_NQR_line_MHz": 125}, "Zn1": {"Vzz_1e21_V_per_m2": 6.38, "asymmetry": 0.75, "isotope": "67Zn", "quadrupole_coupling_size_MHz": 18.8, "highest_NQR_line_MHz": 5.19}, "Zn2": {"Vzz_1e21_V_per_m2": 3.25, "asymmetry": 0.88, "isotope": "67Zn", "quadrupole_coupling_size_MHz": 9.6, "highest_NQR_line_MHz": 2.59}, "Zn3": {"Vzz_1e21_V_per_m2": 2.84, "asymmetry": 0.49, "isotope": "67Zn", "quadrupole_coupling_size_MHz": 8.38, "highest_NQR_line_MHz": 2.41}, "Zn4": {"Vzz_1e21_V_per_m2": -2.52, "asymmetry": 0.77, "isotope": "67Zn", "quadrupole_coupling_size_MHz": 7.43, "highest_NQR_line_MHz": 2.04}, "Zn5": {"Vzz_1e21_V_per_m2": 3.85, "asymmetry": 0.6, "isotope": "67Zn", "quadrupole_coupling_size_MHz": 11.3, "highest_NQR_line_MHz": 3.21}}}, "structure": {"cell": {"a": 4.376, "b": 23.717, "c": 6.645}, "sites": [["Sc", "4a", 0, 0.0172, 0], ["Sc", "4a", 0, 0.3159, 0.1269], ["Au", "4a", 0, 0.1112, 0.7356], ["Au", "4a", 0, 0.2784, 0.6694], ["Au", "4a", 0, 0.4524, 0.7872], ["Zn", "4a", 0, 0.1045, 0.342], ["Zn", "4a", 0, 0.2006, -0.0439], ["Zn", "4a", 0, 0.2094, 0.3661], ["Zn", "4a", 0, 0.3791, 0.5044], ["Zn", "4a", 0, 0.4449, 0.1813]], "relaxed_in": "r²SCAN", "starting_structure": "a calculated one from the Alexandria database"}, "ground_state": {"method": "r²SCAN", "program": "dft", "energy_above_hull_meV_per_atom": 41, "magnetic_order": "none"}, "notes_on_the_results": {"notes": ["By Löwdin's projections in the DFT code, Au1's d orbitals hold 9.68 electrons, and dxy + dx²−y² − (dxz + dyz)/2 − dz² is −0.01, with z along the axis of Vzz; Au2's d orbitals hold 9.73 electrons, and dxy + dx²−y² − (dxz + dyz)/2 − dz² is −0.02, with z along the axis of Vzz; Au3's d orbitals hold 9.70 electrons, and dxy + dx²−y² − (dxz + dyz)/2 − dz² is −0.02, with z along the axis of Vzz. These counts move charge from anions to cations, so they compare only between sites with like neighbours, and to about 0.03 electron. A positive imbalance makes Vzz more positive, but uneven p orbitals, which aren't counted, often outweigh it.", "The gradient at Au1, Au2 and Au3 is less sure than the known error says. Those of linear gold(I) were 11 to 38% too small, and those of square-planar gold(III) up to 1.9 mm/s off, most of all where the measured one is near zero.", "At Sc1, Sc2, Zn1, Zn2, Zn3, Zn4 and Zn5, a coarser mesh of k-points may change the gradient by up to a quarter, or by 0.04 × 10²¹ V/m² where it is small.", "Where the asymmetry is near 1, Vzz's sign and axis say little.", "The remaining notes are on the crystal's structure and ground state.", "The crystal's relaxation moved far from the starting structure."]}, "run_times": {"this_property": ["r²SCAN single point with electric field gradients (20 atoms, 560 k-points): 3.6 min on 4 vCPUs (Intel Xeon).", "r²SCAN single point with electric field gradients on a coarser k-mesh as a check (20 atoms, 336 k-points): 5.2 min on 4 vCPUs (Intel Xeon).", "r²SCAN single point (20 atoms, 336 k-points): 2.0 min on 16 vCPUs (Intel Xeon).", "Together these used 67 vCPU-minutes."]}}